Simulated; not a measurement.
{"material": "amorphous Ti₀.₉Nb₀.₁O₁.₂₅N₀.₅₃ on GaN", "family": "amorphous insulators on GaN and silicon carbide", "design": {"channel": "GaN", "host": "Ti", "guest": "Nb", "share": 0.1, "nitrogen": 0.3}, "what": "one periodic stack of amorphous Ti₀.₉Nb₀.₁O₁.₂₅N₀.₅₃ and GaN(0001), with two interfaces", "formula": "Ga120Nb4Ti36H18N144O55", "method": "Quenched from the melt with the learned potential PET-MAD, and partly relaxed in r²SCAN with the channel's inner planes held. The barriers use this stack's line-up, HSE06 edges for the channel, and dielectric-dependent PBE0 edges for the vibrating glass. The channel is two mirrored halves, whose backs are capped with hydrogen and face each other across a gap.", "check_against_measurements": {"summary": "Barriers for holes were compared with 18 photoemission values from three groups, mostly of simple oxides on GaN. A change of insulator within one group's values was 0.63 eV off, against 1.03 eV for predicting no change, but among the metal oxides alone it was hardly better than predicting no change. Barriers for electrons failed the same check (1.6 eV off, no better than no change), and oxynitrides, the interface's own dipole and the other properties are unchecked.", "properties": {"barrier for holes": {"bar": "missed, with an error in a change of 0.63 eV, where 0.5 was allowed and predicting no change gives 1.03", "least_change_taken_as_resolved": "0.65 eV"}}, "failed": {"barrier for electrons": "an error in a change of 1.63 eV, against a bar of 0.50 and 1.60 for predicting no change"}}, "known_limit": "Against 12 measured cases on GaN and SiC, ten of this method's conduction edges were within about 0.8 eV, as often high as low. MgO's was about 3 eV too low, and that of an oxide of Al and Ti 1.5 eV too high. So a change in the barrier for electrons between insulators was no better than predicting none.", "caveats": ["By our own rule, a cell is partly crystallised if its cations' strongest Bragg peak is over half a perfect crystal's. Glassy ones have 0.15 to 0.4 of it, and some lie between.", "The hybrid's gaps of these glasses can miss those of real films by about 2 eV either way. Silica's is 9.9 eV against a measured 8.9 (Afanas'ev and Stesmans, 2000), and MgO's barriers on GaN are 2.3 eV for holes and 0.1 for electrons, against a measured 1.2 and 2.8 (Supardan and colleagues, 2019)."], "against_photoemission": "This very pair wasn't compared. In the check's TiO₂ on GaN, the insulator's conduction edge over the channel's valence edge is 0.53 eV above one group's measured value, and the barrier for holes is 0.34 eV above one group's measured value. Nitrogen moves the valence edge, and this design may miss by another amount.", "quench_ps": 13.8, "partly_crystallised": false, "strongest_bragg_peak_of_the_cations": 0.467, "barriers_ev": {"electrons": 0.088, "holes": -0.035}, "r2scan_gap_at_one_k_point_ev": 2.179, "largest_force_left_ev_angstrom": 0.077, "structure_from_learned_potential": {"lattice_angstrom": [[9.567, 5.524, 0.0], [-9.567, 5.524, 0.0], [0.0, 0.0, 45.812]], "sites_fractional": [["Ga", 0.0008, 0.506, 0.6117], ["Ga", 0.1727, 0.8381, 0.6127], ["Ga", 0.999, 0.0083, 0.6153], ["Ga", 0.1693, 0.3374, 0.6126], ["Ga", 0.3305, 0.667, 0.6086], ["Ga", 0.3401, 0.167, 0.6127], ["Ga", 0.5014, 0.5, 0.6121], ["Ga", 0.6681, 0.8336, 0.6129], ["Ga", 0.5028, 0.9993, 0.6108], ["Ga", 0.6697, 0.3381, 0.6127], ["Ga", 0.8315, 0.6681, 0.6139], ["Ga", 0.8385, 0.1771, 0.6104], ["N", 0.1666, 0.6713, 0.5966], ["N", 0.3368, 0.0008, 0.5973], ["N", 0.17, 0.1677, 0.6003], ["N", 0.3353, 0.5005, 0.5984], ["N", 0.5036, 0.8325, 0.5977], ["N", 0.5024, 0.3348, 0.5984], ["N", 0.6678, 0.6693, 0.5985], ["N", 0.8322, 0.0035, 0.5991], ["N", 0.6677, 0.1701, 0.5984], ["N", 0.8325, 0.5045, 0.5978], ["N", 0.001, 0.8392, 0.6019], ["N", 0.0062, 0.3419, 0.5973], ["Ga", 0.166, 0.6674, 0.5549], ["Ga", 0.3335, 0.9999, 0.5553], ["Ga", 0.1671, 0.1663, 0.5566], ["Ga", 0.3335, 0.4993, 0.5555], ["Ga", 0.5013, 0.8336, 0.5552], ["Ga", 0.5005, 0.3332, 0.5558], ["Ga", 0.667, 0.667, 0.5559], ["Ga", 0.8332, 0.0, 0.556], ["Ga", 0.6666, 0.1676, 0.5556], ["Ga", 0.833, 0.5007, 0.5557], ["Ga", 0.0, 0.8341, 0.5571], ["Ga", 0.0014, 0.3351, 0.5552], ["N", 0.0, 0.5, 0.5418], ["N", 0.1667, 0.8333, 0.5418], ["N", 0.0, 0.0, 0.5418], ["N", 0.1667, 0.3333, 0.5418], ["N", 0.3333, 0.6667, 0.5418], ["N", 0.3333, 0.1667, 0.5418], ["N", 0.5, 0.5, 0.5418], ["N", 0.6667, 0.8333, 0.5418], ["N", 0.5, 0.0, 0.5418], ["N", 0.6667, 0.3333, 0.5418], ["N", 0.8333, 0.6667, 0.5418], ["N", 0.8333, 0.1667, 0.5418], ["Ga", 0.0, 0.5, 0.4991], ["Ga", 0.1667, 0.8333, 0.4991], ["Ga", 0.0, 0.0, 0.4991], ["Ga", 0.1667, 0.3333, 0.4991], ["Ga", 0.3333, 0.6667, 0.4991], ["Ga", 0.3333, 0.1667, 0.4991], ["Ga", 0.5, 0.5, 0.4991], ["Ga", 0.6667, 0.8333, 0.4991], ["Ga", 0.5, 0.0, 0.4991], ["Ga", 0.6667, 0.3333, 0.4991], ["Ga", 0.8333, 0.6667, 0.4991], ["Ga", 0.8333, 0.1667, 0.4991], ["N", 0.1667, 0.6667, 0.4851], ["N", 0.3333, 1.0, 0.4851], ["N", 0.1667, 0.1667, 0.4851], ["N", 0.3333, 0.5, 0.4851], ["N", 0.5, 0.8333, 0.4851], ["N", 0.5, 0.3333, 0.4851], ["N", 0.6667, 0.6667, 0.4851], ["N", 0.8333, 1.0, 0.4851], ["N", 0.6667, 0.1667, 0.4851], ["N", 0.8333, 0.5, 0.4851], ["N", 0.0, 0.8333, 0.4851], ["N", 1.0, 0.3333, 0.4851], ["Ga", 0.1667, 0.6667, 0.4424], ["Ga", 0.3333, 1.0, 0.4424], ["Ga", 0.1667, 0.1667, 0.4424], ["Ga", 0.3333, 0.5, 0.4424], ["Ga", 0.5, 0.8333, 0.4424], ["Ga", 0.5, 0.3333, 0.4424], ["Ga", 0.6667, 0.6667, 0.4424], ["Ga", 0.8333, 1.0, 0.4424], ["Ga", 0.6667, 0.1667, 0.4424], ["Ga", 0.8333, 0.5, 0.4424], ["Ga", 0.0, 0.8333, 0.4424], ["Ga", 1.0, 0.3333, 0.4424], ["N", 0.0, 0.5, 0.4284], ["N", 0.1667, 0.8333, 0.4284], ["N", 0.0, 0.0, 0.4284], ["N", 0.1667, 0.3333, 0.4284], ["N", 0.3333, 0.6667, 0.4284], ["N", 0.3333, 0.1667, 0.4284], ["N", 0.5, 0.5, 0.4284], ["N", 0.6667, 0.8333, 0.4284], ["N", 0.5, 0.0, 0.4284], ["N", 0.6667, 0.3333, 0.4284], ["N", 0.8333, 0.6667, 0.4284], ["N", 0.8333, 0.1667, 0.4284], ["Ga", 0.0, 0.5, 0.3857], ["Ga", 0.1667, 0.8333, 0.3857], ["Ga", 0.0, 0.0, 0.3857], ["Ga", 0.1667, 0.3333, 0.3857], ["Ga", 0.3333, 0.6667, 0.3857], ["Ga", 0.3333, 0.1667, 0.3857], ["Ga", 0.5, 0.5, 0.3857], ["Ga", 0.6667, 0.8333, 0.3857], ["Ga", 0.5, 0.0, 0.3857], ["Ga", 0.6667, 0.3333, 0.3857], ["Ga", 0.8333, 0.6667, 0.3857], ["Ga", 0.8333, 0.1667, 0.3857], ["N", 0.1667, 0.6667, 0.3717], ["N", 0.3333, 1.0, 0.3717], ["N", 0.1667, 0.1667, 0.3717], ["N", 0.3333, 0.5, 0.3717], ["N", 0.5, 0.8333, 0.3717], ["N", 0.5, 0.3333, 0.3717], ["N", 0.6667, 0.6667, 0.3717], ["N", 0.8333, 1.0, 0.3717], ["N", 0.6667, 0.1667, 0.3717], ["N", 0.8333, 0.5, 0.3717], ["N", 0.0, 0.8333, 0.3717], ["N", 1.0, 0.3333, 0.3717], ["H", 0.3333, 1.0, 0.3494], ["H", 0.1667, 0.1667, 0.3494], ["H", 0.3333, 0.5, 0.3494], ["H", 0.5, 0.8333, 0.3494], ["H", 0.6667, 0.6667, 0.3494], ["H", 0.6667, 0.1667, 0.3494], ["H", 0.8333, 0.5, 0.3494], ["H", 0.0, 0.8333, 0.3494], ["H", 1.0, 0.3333, 0.3494], ["Ga", 0.9988, 0.5019, 1.0], ["Ga", 0.1689, 0.839, 0.0019], ["Ga", 0.0033, 0.0065, 0.998], ["Ga", 0.1661, 0.3356, 0.9989], ["Ga", 0.3303, 0.6681, 0.0001], ["Ga", 0.3345, 0.1709, 0.9998], ["Ga", 0.5009, 0.5005, 0.0018], ["Ga", 0.6729, 0.8298, 0.9959], ["Ga", 0.497, 0.9978, 0.0023], ["Ga", 0.6662, 0.3327, 0.002], ["Ga", 0.8342, 0.6661, 0.0026], ["Ga", 0.8353, 0.1678, 0.0], ["N", 0.1647, 0.6691, 0.0148], ["N", 0.3354, 0.0055, 0.0154], ["N", 0.1662, 0.1702, 0.0142], ["N", 0.3334, 0.5022, 0.0135], ["N", 0.5043, 0.8308, 0.0122], ["N", 0.5009, 0.3348, 0.0149], ["N", 0.6674, 0.6669, 0.0145], ["N", 0.8326, 0.9981, 0.0128], ["N", 0.6669, 0.1642, 0.0148], ["N", 0.8331, 0.4987, 0.015], ["N", 0.9995, 0.8373, 0.0136], ["N", 0.0004, 0.3362, 0.0139], ["Ga", 0.1663, 0.6667, 0.057], ["Ga", 0.3338, 0.0014, 0.0574], ["Ga", 0.1663, 0.167, 0.0563], ["Ga", 0.3327, 0.4999, 0.0564], ["Ga", 0.5015, 0.8324, 0.0558], ["Ga", 0.4998, 0.3331, 0.0571], ["Ga", 0.6666, 0.6674, 0.0569], ["Ga", 0.833, 0.9991, 0.0557], ["Ga", 0.6673, 0.1662, 0.0571], ["Ga", 0.8337, 0.4995, 0.0573], ["Ga", 0.0002, 0.8349, 0.0566], ["Ga", 0.0002, 0.3336, 0.0564], ["N", 0.0, 0.5, 0.0707], ["N", 0.1667, 0.8333, 0.0707], ["N", 0.0, 0.0, 0.0707], ["N", 0.1667, 0.3333, 0.0707], ["N", 0.3333, 0.6667, 0.0707], ["N", 0.3333, 0.1667, 0.0707], ["N", 0.5, 0.5, 0.0707], ["N", 0.6667, 0.8333, 0.0707], ["N", 0.5, 0.0, 0.0707], ["N", 0.6667, 0.3333, 0.0707], ["N", 0.8333, 0.6667, 0.0707], ["N", 0.8333, 0.1667, 0.0707], ["Ga", 0.0, 0.5, 0.1134], ["Ga", 0.1667, 0.8333, 0.1134], ["Ga", 0.0, 0.0, 0.1134], ["Ga", 0.1667, 0.3333, 0.1134], ["Ga", 0.3333, 0.6667, 0.1134], ["Ga", 0.3333, 0.1667, 0.1134], ["Ga", 0.5, 0.5, 0.1134], ["Ga", 0.6667, 0.8333, 0.1134], ["Ga", 0.5, 0.0, 0.1134], ["Ga", 0.6667, 0.3333, 0.1134], ["Ga", 0.8333, 0.6667, 0.1134], ["Ga", 0.8333, 0.1667, 0.1134], ["N", 0.1667, 0.6667, 0.1274], ["N", 0.3333, 1.0, 0.1274], ["N", 0.1667, 0.1667, 0.1274], ["N", 0.3333, 0.5, 0.1274], ["N", 0.5, 0.8333, 0.1274], ["N", 0.5, 0.3333, 0.1274], ["N", 0.6667, 0.6667, 0.1274], ["N", 0.8333, 1.0, 0.1274], ["N", 0.6667, 0.1667, 0.1274], ["N", 0.8333, 0.5, 0.1274], ["N", 0.0, 0.8333, 0.1274], ["N", 1.0, 0.3333, 0.1274], ["Ga", 0.1667, 0.6667, 0.1701], ["Ga", 0.3333, 1.0, 0.1701], ["Ga", 0.1667, 0.1667, 0.1701], ["Ga", 0.3333, 0.5, 0.1701], ["Ga", 0.5, 0.8333, 0.1701], ["Ga", 0.5, 0.3333, 0.1701], ["Ga", 0.6667, 0.6667, 0.1701], ["Ga", 0.8333, 1.0, 0.1701], ["Ga", 0.6667, 0.1667, 0.1701], ["Ga", 0.8333, 0.5, 0.1701], ["Ga", 0.0, 0.8333, 0.1701], ["Ga", 1.0, 0.3333, 0.1701], ["N", 0.0, 0.5, 0.184], ["N", 0.1667, 0.8333, 0.184], ["N", 0.0, 0.0, 0.184], ["N", 0.1667, 0.3333, 0.184], ["N", 0.3333, 0.6667, 0.184], ["N", 0.3333, 0.1667, 0.184], ["N", 0.5, 0.5, 0.184], ["N", 0.6667, 0.8333, 0.184], ["N", 0.5, 0.0, 0.184], ["N", 0.6667, 0.3333, 0.184], ["N", 0.8333, 0.6667, 0.184], ["N", 0.8333, 0.1667, 0.184], ["Ga", 0.0, 0.5, 0.2268], ["Ga", 0.1667, 0.8333, 0.2268], ["Ga", 0.0, 0.0, 0.2268], ["Ga", 0.1667, 0.3333, 0.2268], ["Ga", 0.3333, 0.6667, 0.2268], ["Ga", 0.3333, 0.1667, 0.2268], ["Ga", 0.5, 0.5, 0.2268], ["Ga", 0.6667, 0.8333, 0.2268], ["Ga", 0.5, 0.0, 0.2268], ["Ga", 0.6667, 0.3333, 0.2268], ["Ga", 0.8333, 0.6667, 0.2268], ["Ga", 0.8333, 0.1667, 0.2268], ["N", 0.1667, 0.6667, 0.2407], ["N", 0.3333, 1.0, 0.2407], ["N", 0.1667, 0.1667, 0.2407], ["N", 0.3333, 0.5, 0.2407], ["N", 0.5, 0.8333, 0.2407], ["N", 0.5, 0.3333, 0.2407], ["N", 0.6667, 0.6667, 0.2407], ["N", 0.8333, 1.0, 0.2407], ["N", 0.6667, 0.1667, 0.2407], ["N", 0.8333, 0.5, 0.2407], ["N", 0.0, 0.8333, 0.2407], ["N", 1.0, 0.3333, 0.2407], ["H", 0.3333, 1.0, 0.263], ["H", 0.1667, 0.1667, 0.263], ["H", 0.3333, 0.5, 0.263], ["H", 0.5, 0.8333, 0.263], ["H", 0.6667, 0.6667, 0.263], ["H", 0.6667, 0.1667, 0.263], ["H", 0.8333, 0.5, 0.263], ["H", 0.0, 0.8333, 0.263], ["H", 1.0, 0.3333, 0.263], ["O", 0.6848, 0.2313, 0.7501], ["Ti", 0.7713, 0.6396, 0.7968], ["Ti", 0.81, 0.9317, 0.6842], ["Ti", 0.3605, 0.2972, 0.8751], ["Ti", 0.3276, 0.5628, 0.7214], ["O", 0.8709, 0.2365, 0.6495], ["O", 0.3809, 0.2208, 0.7899], ["N", 0.9643, 0.8069, 0.9139], ["O", 0.2131, 0.7955, 0.8554], ["O", 0.4657, 0.6922, 0.749], ["O", 0.5178, 0.9781, 0.6509], ["Ti", 0.8409, 0.5215, 0.6748], ["O", 0.8866, 0.0507, 0.9096], ["O", 0.7956, 0.3427, 0.8687], ["Ti", 0.0678, 0.6559, 0.8354], ["Nb", 0.0399, 0.0884, 0.8411], ["Ti", 0.3809, 0.8176, 0.8299], ["O", 0.2179, 0.8599, 0.6528], ["O", 0.5099, 0.2677, 0.8599], ["Ti", 0.6653, 0.8027, 0.7504], ["O", 0.168, 0.5459, 0.6971], ["N", 0.7051, 0.789, 0.9549], ["O", 0.513, 0.4907, 0.652], ["N", 0.3338, 0.532, 0.9152], ["N", 0.2239, 0.2132, 0.9089], ["Ti", 0.3782, 0.017, 0.6739], ["N", 0.3867, 0.4945, 0.7983], ["O", 0.2905, 0.6755, 0.9608], ["N", 0.436, 0.721, 0.8591], ["O", 0.4591, 0.6311, 0.6916], ["N", 0.133, 0.6838, 0.9159], ["Ti", 0.3305, 0.0918, 0.8195], ["N", 0.783, 0.074, 0.6931], ["Ti", 0.0002, 0.2158, 0.6734], ["N", 0.4802, 0.7608, 0.8059], ["N", 0.2651, 0.0086, 0.7061], ["O", 0.4914, 0.9982, 0.9612], ["O", 0.4327, 0.0034, 0.826], ["O", 0.7942, 0.6539, 0.6548], ["O", 0.0551, 0.7878, 0.7546], ["Ti", 0.8758, 0.905, 0.9303], ["O", 0.4011, 0.4583, 0.8586], ["Ti", 0.5902, 0.0621, 0.7365], ["Ti", 0.1219, 0.8116, 0.8914], ["Ti", 0.3304, 0.3503, 0.9369], ["N", 0.2317, 0.1466, 0.8478], ["O", 0.2098, 0.6861, 0.8052], ["N", 0.8305, 0.1692, 0.9582], ["O", 0.9878, 0.2184, 0.853], ["Ti", 0.8106, 0.7299, 0.8672], ["N", 0.0142, 0.0336, 0.956], ["O", 0.4612, 0.8365, 0.9157], ["Ti", 0.1814, 0.5227, 0.9355], ["Ti", 0.15, 0.6825, 0.6732], ["O", 0.5556, 0.1229, 0.6989], ["O", 0.0333, 0.2863, 0.7123], ["O", 0.5027, 0.3782, 0.908], ["Ti", 0.3396, 0.6234, 0.7822], ["O", 0.9393, 0.6336, 0.8039], ["O", 0.8236, 0.6325, 0.9622], ["O", 0.6576, 0.812, 0.6555], ["O", 0.9124, 0.9128, 0.858], ["Ti", 0.9414, 0.6151, 0.9335], ["Ti", 0.6688, 0.6185, 0.9396], ["Nb", 0.7076, 0.4161, 0.7374], ["Ti", 0.0432, 0.9348, 0.778], ["O", 0.0253, 0.7009, 0.698], ["N", 0.1777, 0.5627, 0.7522], ["O", 0.6984, 0.7823, 0.7131], ["O", 0.96, 0.0407, 0.6545], ["O", 0.3174, 0.68, 0.6487], ["N", 0.1473, 0.0485, 0.7506], ["O", 0.1504, 0.3242, 0.6526], ["Ti", 0.4916, 0.6126, 0.8311], ["O", 0.947, 0.6821, 0.8617], ["N", 0.9033, 0.4956, 0.7516], ["N", 0.0038, 0.562, 0.6507], ["N", 0.8386, 0.3754, 0.7011], ["O", 0.6145, 0.1722, 0.9093], ["O", 0.7084, 0.3521, 0.6529], ["Ti", 0.196, 0.0575, 0.9351], ["O", 0.381, 0.8327, 0.6969], ["O", 0.019, 0.3611, 0.9099], ["N", 0.3209, 0.1978, 0.9596], ["N", 0.6912, 0.652, 0.8336], ["Ti", 0.338, 0.1071, 0.7413], ["N", 0.6946, 0.5183, 0.7043], ["Ti", 0.0803, 0.8849, 0.7167], ["O", 0.7815, 0.5107, 0.9108], ["Ti", 0.0196, 0.4365, 0.7227], ["O", 0.6603, 0.3028, 0.9623], ["O", 0.1935, 0.8811, 0.9627], ["O", 0.9951, 0.5189, 0.9593], ["Ti", 0.4685, 0.7944, 0.67], ["O", 0.6764, 0.9652, 0.7521], ["Ti", 0.7298, 0.2146, 0.6785], ["Ti", 0.0598, 0.6322, 0.7687], ["O", 0.3393, 0.4254, 0.7389], ["N", 0.1648, 0.3578, 0.9572], ["O", 0.0646, 0.5043, 0.8504], ["Ti", 0.9626, 0.3504, 0.8717], ["O", 0.4245, 0.0092, 0.7539], ["N", 0.6453, 0.5026, 0.7714], ["O", 0.9603, 0.9339, 0.7043], ["O", 0.1692, 0.9438, 0.8062], ["Nb", 0.4774, 0.6986, 0.8978], ["Ti", 0.6548, 0.1535, 0.9474], ["Ti", 0.4404, 0.3935, 0.7698], ["O", 0.8153, 0.8014, 0.7752], ["Nb", 0.6395, 0.3301, 0.8907], ["O", 0.3808, 0.1465, 0.6509], ["Ti", 0.9853, 0.1971, 0.9364], ["Ti", 0.6239, 0.6072, 0.6785], ["N", 0.2734, 0.9618, 0.9102], ["Ti", 0.3105, 0.8537, 0.9366], ["O", 0.6668, 0.6968, 0.8983], ["O", 0.0014, 0.0583, 0.8027], ["O", 0.5117, 0.5015, 0.9604], ["O", 0.4814, 0.2929, 0.7375]]}, "structure_after_r2scan": {"lattice_angstrom": [[9.567, 5.524, 0.0], [-9.567, 5.524, 0.0], [0.0, 0.0, 45.812]], "sites_fractional": [["Ga", 0.0004, 0.5033, 0.6112], ["Ga", 0.1733, 0.837, 0.613], ["Ga", 0.9994, 0.0059, 0.6148], ["Ga", 0.1693, 0.3355, 0.6123], ["Ga", 0.3321, 0.6675, 0.6106], ["Ga", 0.3394, 0.1664, 0.6126], ["Ga", 0.5018, 0.4982, 0.6124], ["Ga", 0.6684, 0.8323, 0.6123], ["Ga", 0.5033, 0.9976, 0.6112], ["Ga", 0.6697, 0.3349, 0.6127], ["Ga", 0.8307, 0.665, 0.6146], ["Ga", 0.8386, 0.1746, 0.6102], ["N", 0.1685, 0.6705, 0.5972], ["N", 0.3374, 0.0001, 0.5975], ["N", 0.1696, 0.1661, 0.5998], ["N", 0.3359, 0.5011, 0.5989], ["N", 0.5031, 0.831, 0.5977], ["N", 0.5029, 0.3329, 0.5983], ["N", 0.6682, 0.6674, 0.5986], ["N", 0.833, 0.002, 0.5988], ["N", 0.6681, 0.1679, 0.5982], ["N", 0.8321, 0.5027, 0.5978], ["N", 0.0008, 0.8363, 0.6019], ["N", 0.0061, 0.3396, 0.5971], ["Ga", 0.1668, 0.6674, 0.5553], ["Ga", 0.3337, 0.9999, 0.5556], ["Ga", 0.167, 0.1662, 0.5565], ["Ga", 0.3337, 0.5, 0.556], ["Ga", 0.5007, 0.8331, 0.5554], ["Ga", 0.5006, 0.3331, 0.5559], ["Ga", 0.6671, 0.6666, 0.5561], ["Ga", 0.8332, 0.9999, 0.5559], ["Ga", 0.6665, 0.1672, 0.5557], ["Ga", 0.8328, 0.5006, 0.5558], ["Ga", 0.9998, 0.8335, 0.5572], ["Ga", 0.0014, 0.3349, 0.5552], ["N", 0.0, 0.5, 0.5418], ["N", 0.1667, 0.8333, 0.5418], ["N", 0.0, 0.0, 0.5418], ["N", 0.1667, 0.3333, 0.5418], ["N", 0.3333, 0.6667, 0.5418], ["N", 0.3333, 0.1667, 0.5418], ["N", 0.5, 0.5, 0.5418], ["N", 0.6667, 0.8333, 0.5418], ["N", 0.5, 0.0, 0.5418], ["N", 0.6667, 0.3333, 0.5418], ["N", 0.8333, 0.6667, 0.5418], ["N", 0.8333, 0.1667, 0.5418], ["Ga", 0.0, 0.5, 0.4991], ["Ga", 0.1667, 0.8333, 0.4991], ["Ga", 0.0, 0.0, 0.4991], ["Ga", 0.1667, 0.3333, 0.4991], ["Ga", 0.3333, 0.6667, 0.4991], ["Ga", 0.3333, 0.1667, 0.4991], ["Ga", 0.5, 0.5, 0.4991], ["Ga", 0.6667, 0.8333, 0.4991], ["Ga", 0.5, 0.0, 0.4991], ["Ga", 0.6667, 0.3333, 0.4991], ["Ga", 0.8333, 0.6667, 0.4991], ["Ga", 0.8333, 0.1667, 0.4991], ["N", 0.1667, 0.6667, 0.4851], ["N", 0.3333, 1.0, 0.4851], ["N", 0.1667, 0.1667, 0.4851], ["N", 0.3333, 0.5, 0.4851], ["N", 0.5, 0.8333, 0.4851], ["N", 0.5, 0.3333, 0.4851], ["N", 0.6667, 0.6667, 0.4851], ["N", 0.8333, 1.0, 0.4851], ["N", 0.6667, 0.1667, 0.4851], ["N", 0.8333, 0.5, 0.4851], ["N", 0.0, 0.8333, 0.4851], ["N", 1.0, 0.3333, 0.4851], ["Ga", 0.1667, 0.6667, 0.4424], ["Ga", 0.3333, 1.0, 0.4424], ["Ga", 0.1667, 0.1667, 0.4424], ["Ga", 0.3333, 0.5, 0.4424], ["Ga", 0.5, 0.8333, 0.4424], ["Ga", 0.5, 0.3333, 0.4424], ["Ga", 0.6667, 0.6667, 0.4424], ["Ga", 0.8333, 1.0, 0.4424], ["Ga", 0.6667, 0.1667, 0.4424], ["Ga", 0.8333, 0.5, 0.4424], ["Ga", 0.0, 0.8333, 0.4424], ["Ga", 1.0, 0.3333, 0.4424], ["N", 0.0, 0.5, 0.4284], ["N", 0.1667, 0.8333, 0.4284], ["N", 0.0, 0.0, 0.4284], ["N", 0.1667, 0.3333, 0.4284], ["N", 0.3333, 0.6667, 0.4284], ["N", 0.3333, 0.1667, 0.4284], ["N", 0.5, 0.5, 0.4284], ["N", 0.6667, 0.8333, 0.4284], ["N", 0.5, 0.0, 0.4284], ["N", 0.6667, 0.3333, 0.4284], ["N", 0.8333, 0.6667, 0.4284], ["N", 0.8333, 0.1667, 0.4284], ["Ga", 0.0, 0.5, 0.3857], ["Ga", 0.1667, 0.8333, 0.3857], ["Ga", 0.0, 0.0, 0.3857], ["Ga", 0.1667, 0.3333, 0.3857], ["Ga", 0.3333, 0.6667, 0.3857], ["Ga", 0.3333, 0.1667, 0.3857], ["Ga", 0.5, 0.5, 0.3857], ["Ga", 0.6667, 0.8333, 0.3857], ["Ga", 0.5, 0.0, 0.3857], ["Ga", 0.6667, 0.3333, 0.3857], ["Ga", 0.8333, 0.6667, 0.3857], ["Ga", 0.8333, 0.1667, 0.3857], ["N", 0.1667, 0.6667, 0.3717], ["N", 0.3333, 1.0, 0.3717], ["N", 0.1667, 0.1667, 0.3717], ["N", 0.3333, 0.5, 0.3717], ["N", 0.5, 0.8333, 0.3717], ["N", 0.5, 0.3333, 0.3717], ["N", 0.6667, 0.6667, 0.3717], ["N", 0.8333, 1.0, 0.3717], ["N", 0.6667, 0.1667, 0.3717], ["N", 0.8333, 0.5, 0.3717], ["N", 0.0, 0.8333, 0.3717], ["N", 1.0, 0.3333, 0.3717], ["H", 0.3333, 1.0, 0.3494], ["H", 0.1667, 0.1667, 0.3494], ["H", 0.3333, 0.5, 0.3494], ["H", 0.5, 0.8333, 0.3494], ["H", 0.6667, 0.6667, 0.3494], ["H", 0.6667, 0.1667, 0.3494], ["H", 0.8333, 0.5, 0.3494], ["H", 0.0, 0.8333, 0.3494], ["H", 1.0, 0.3333, 0.3494], ["Ga", 0.9969, 0.5, 0.9997], ["Ga", 0.1671, 0.8376, 0.0016], ["Ga", 0.0011, 0.0045, 0.9982], ["Ga", 0.1639, 0.3335, 0.9986], ["Ga", 0.3277, 0.6662, 0.9996], ["Ga", 0.3323, 0.1691, 0.9998], ["Ga", 0.4987, 0.4984, 0.0014], ["Ga", 0.6712, 0.8274, 0.9956], ["Ga", 0.4949, 0.9952, 0.0022], ["Ga", 0.6644, 0.331, 0.0017], ["Ga", 0.832, 0.6631, 0.0024], ["Ga", 0.8328, 0.1656, 0.9998], ["N", 0.1629, 0.6678, 0.0145], ["N", 0.3336, 0.0037, 0.0153], ["N", 0.1646, 0.1687, 0.0142], ["N", 0.3316, 0.5008, 0.0132], ["N", 0.5022, 0.8285, 0.0121], ["N", 0.4992, 0.3333, 0.0147], ["N", 0.6655, 0.6645, 0.0144], ["N", 0.8307, 0.9962, 0.0128], ["N", 0.6647, 0.1625, 0.0147], ["N", 0.8315, 0.4966, 0.015], ["N", 0.9974, 0.8351, 0.0134], ["N", 0.9985, 0.3344, 0.0138], ["Ga", 0.166, 0.6666, 0.0568], ["Ga", 0.3336, 0.0012, 0.0572], ["Ga", 0.166, 0.167, 0.0563], ["Ga", 0.3324, 0.4997, 0.0562], ["Ga", 0.5012, 0.832, 0.0557], ["Ga", 0.4996, 0.333, 0.057], ["Ga", 0.6663, 0.6671, 0.0567], ["Ga", 0.8327, 0.9988, 0.0557], ["Ga", 0.667, 0.166, 0.0569], ["Ga", 0.8336, 0.4993, 0.0572], ["Ga", 0.9999, 0.8345, 0.0565], ["Ga", 0.0, 0.3335, 0.0563], ["N", 0.0, 0.5, 0.0707], ["N", 0.1667, 0.8333, 0.0707], ["N", 0.0, 0.0, 0.0707], ["N", 0.1667, 0.3333, 0.0707], ["N", 0.3333, 0.6667, 0.0707], ["N", 0.3333, 0.1667, 0.0707], ["N", 0.5, 0.5, 0.0707], ["N", 0.6667, 0.8333, 0.0707], ["N", 0.5, 0.0, 0.0707], ["N", 0.6667, 0.3333, 0.0707], ["N", 0.8333, 0.6667, 0.0707], ["N", 0.8333, 0.1667, 0.0707], ["Ga", 0.0, 0.5, 0.1134], ["Ga", 0.1667, 0.8333, 0.1134], ["Ga", 0.0, 0.0, 0.1134], ["Ga", 0.1667, 0.3333, 0.1134], ["Ga", 0.3333, 0.6667, 0.1134], ["Ga", 0.3333, 0.1667, 0.1134], ["Ga", 0.5, 0.5, 0.1134], ["Ga", 0.6667, 0.8333, 0.1134], ["Ga", 0.5, 0.0, 0.1134], ["Ga", 0.6667, 0.3333, 0.1134], ["Ga", 0.8333, 0.6667, 0.1134], ["Ga", 0.8333, 0.1667, 0.1134], ["N", 0.1667, 0.6667, 0.1274], ["N", 0.3333, 1.0, 0.1274], ["N", 0.1667, 0.1667, 0.1274], ["N", 0.3333, 0.5, 0.1274], ["N", 0.5, 0.8333, 0.1274], ["N", 0.5, 0.3333, 0.1274], ["N", 0.6667, 0.6667, 0.1274], ["N", 0.8333, 1.0, 0.1274], ["N", 0.6667, 0.1667, 0.1274], ["N", 0.8333, 0.5, 0.1274], ["N", 0.0, 0.8333, 0.1274], ["N", 1.0, 0.3333, 0.1274], ["Ga", 0.1667, 0.6667, 0.1701], ["Ga", 0.3333, 1.0, 0.1701], ["Ga", 0.1667, 0.1667, 0.1701], ["Ga", 0.3333, 0.5, 0.1701], ["Ga", 0.5, 0.8333, 0.1701], ["Ga", 0.5, 0.3333, 0.1701], ["Ga", 0.6667, 0.6667, 0.1701], ["Ga", 0.8333, 1.0, 0.1701], ["Ga", 0.6667, 0.1667, 0.1701], ["Ga", 0.8333, 0.5, 0.1701], ["Ga", 0.0, 0.8333, 0.1701], ["Ga", 1.0, 0.3333, 0.1701], ["N", 0.0, 0.5, 0.184], ["N", 0.1667, 0.8333, 0.184], ["N", 0.0, 0.0, 0.184], ["N", 0.1667, 0.3333, 0.184], ["N", 0.3333, 0.6667, 0.184], ["N", 0.3333, 0.1667, 0.184], ["N", 0.5, 0.5, 0.184], ["N", 0.6667, 0.8333, 0.184], ["N", 0.5, 0.0, 0.184], ["N", 0.6667, 0.3333, 0.184], ["N", 0.8333, 0.6667, 0.184], ["N", 0.8333, 0.1667, 0.184], ["Ga", 0.0, 0.5, 0.2268], ["Ga", 0.1667, 0.8333, 0.2268], ["Ga", 0.0, 0.0, 0.2268], ["Ga", 0.1667, 0.3333, 0.2268], ["Ga", 0.3333, 0.6667, 0.2268], ["Ga", 0.3333, 0.1667, 0.2268], ["Ga", 0.5, 0.5, 0.2268], ["Ga", 0.6667, 0.8333, 0.2268], ["Ga", 0.5, 0.0, 0.2268], ["Ga", 0.6667, 0.3333, 0.2268], ["Ga", 0.8333, 0.6667, 0.2268], ["Ga", 0.8333, 0.1667, 0.2268], ["N", 0.1667, 0.6667, 0.2407], ["N", 0.3333, 1.0, 0.2407], ["N", 0.1667, 0.1667, 0.2407], ["N", 0.3333, 0.5, 0.2407], ["N", 0.5, 0.8333, 0.2407], ["N", 0.5, 0.3333, 0.2407], ["N", 0.6667, 0.6667, 0.2407], ["N", 0.8333, 1.0, 0.2407], ["N", 0.6667, 0.1667, 0.2407], ["N", 0.8333, 0.5, 0.2407], ["N", 0.0, 0.8333, 0.2407], ["N", 1.0, 0.3333, 0.2407], ["H", 0.3333, 1.0, 0.263], ["H", 0.1667, 0.1667, 0.263], ["H", 0.3333, 0.5, 0.263], ["H", 0.5, 0.8333, 0.263], ["H", 0.6667, 0.6667, 0.263], ["H", 0.6667, 0.1667, 0.263], ["H", 0.8333, 0.5, 0.263], ["H", 0.0, 0.8333, 0.263], ["H", 1.0, 0.3333, 0.263], ["O", 0.6768, 0.1999, 0.7459], ["Ti", 0.7607, 0.6159, 0.7967], ["Ti", 0.8145, 0.9215, 0.6838], ["Ti", 0.3484, 0.2791, 0.8746], ["Ti", 0.327, 0.545, 0.7211], ["O", 0.8702, 0.2261, 0.6493], ["O", 0.3772, 0.2028, 0.7905], ["N", 0.9564, 0.7989, 0.9144], ["O", 0.2011, 0.7833, 0.8551], ["O", 0.4665, 0.6721, 0.7487], ["O", 0.5166, 0.979, 0.6512], ["Ti", 0.8335, 0.5054, 0.6749], ["O", 0.8844, 0.0457, 0.9095], ["O", 0.788, 0.3342, 0.8693], ["Ti", 0.0573, 0.64, 0.836], ["Nb", 0.0238, 0.0697, 0.8411], ["Ti", 0.3699, 0.8004, 0.8301], ["O", 0.2182, 0.8541, 0.653], ["O", 0.4989, 0.2527, 0.8599], ["Ti", 0.6638, 0.7825, 0.7491], ["O", 0.1742, 0.5463, 0.6968], ["N", 0.7003, 0.7846, 0.9547], ["O", 0.5129, 0.4821, 0.6517], ["N", 0.3258, 0.5235, 0.9148], ["N", 0.2157, 0.1997, 0.9092], ["Ti", 0.3794, 0.0207, 0.6729], ["N", 0.3857, 0.4807, 0.7973], ["O", 0.2845, 0.6676, 0.9603], ["N", 0.4258, 0.7047, 0.8587], ["O", 0.4572, 0.6188, 0.6909], ["N", 0.1239, 0.6749, 0.9153], ["Ti", 0.3227, 0.0745, 0.8205], ["N", 0.7772, 0.059, 0.6928], ["Ti", 0.0029, 0.2097, 0.6726], ["N", 0.4699, 0.7468, 0.8055], ["N", 0.2652, 0.9863, 0.7065], ["O", 0.4862, 0.9926, 0.9613], ["O", 0.4253, 0.9876, 0.8273], ["O", 0.7933, 0.6469, 0.6554], ["O", 0.0466, 0.7663, 0.7543], ["Ti", 0.8723, 0.9012, 0.9307], ["O", 0.3877, 0.439, 0.8576], ["Ti", 0.5717, 0.0197, 0.7334], ["Ti", 0.1128, 0.804, 0.8911], ["Ti", 0.3251, 0.34, 0.9362], ["N", 0.2158, 0.1248, 0.8482], ["O", 0.1972, 0.6628, 0.8057], ["N", 0.8221, 0.1607, 0.9581], ["O", 0.9748, 0.2033, 0.8519], ["Ti", 0.796, 0.7114, 0.8674], ["N", 0.0114, 0.0299, 0.9562], ["O", 0.4527, 0.8291, 0.9152], ["Ti", 0.174, 0.5133, 0.9355], ["Ti", 0.1443, 0.6708, 0.672], ["O", 0.5518, 0.1241, 0.6973], ["O", 0.0352, 0.2821, 0.7107], ["O", 0.4903, 0.3657, 0.9074], ["Ti", 0.3372, 0.6091, 0.7819], ["O", 0.9307, 0.6167, 0.8039], ["O", 0.8165, 0.6245, 0.9622], ["O", 0.6584, 0.8123, 0.6543], ["O", 0.8955, 0.895, 0.8583], ["Ti", 0.9337, 0.607, 0.9333], ["Ti", 0.6632, 0.613, 0.9394], ["Nb", 0.7046, 0.3816, 0.7359], ["Ti", 0.04, 0.9153, 0.7785], ["O", 0.0222, 0.6869, 0.6977], ["N", 0.1762, 0.5513, 0.7515], ["O", 0.6984, 0.7668, 0.7108], ["O", 0.9623, 0.0333, 0.6541], ["O", 0.3263, 0.6902, 0.651], ["N", 0.1469, 0.0283, 0.7508], ["O", 0.1522, 0.321, 0.6521], ["Ti", 0.4814, 0.5925, 0.8313], ["O", 0.9365, 0.6699, 0.8617], ["N", 0.9002, 0.4728, 0.7521], ["N", 0.9999, 0.55, 0.6502], ["N", 0.8355, 0.3649, 0.701], ["O", 0.6063, 0.1634, 0.9091], ["O", 0.708, 0.3411, 0.6525], ["Ti", 0.1895, 0.047, 0.9359], ["O", 0.4511, 0.8587, 0.704], ["O", 0.0117, 0.3504, 0.9099], ["N", 0.3177, 0.1911, 0.9593], ["N", 0.6791, 0.6323, 0.8336], ["Ti", 0.3379, 0.0867, 0.742], ["N", 0.6871, 0.496, 0.7037], ["Ti", 0.0783, 0.8683, 0.7172], ["O", 0.7695, 0.506, 0.9107], ["Ti", 0.0208, 0.4317, 0.7221], ["O", 0.655, 0.2986, 0.9621], ["O", 0.1885, 0.877, 0.9623], ["O", 0.9894, 0.5113, 0.9591], ["Ti", 0.4865, 0.7939, 0.6722], ["O", 0.6734, 0.9435, 0.7514], ["Ti", 0.726, 0.1973, 0.6788], ["Ti", 0.0552, 0.6134, 0.7693], ["O", 0.3394, 0.4081, 0.738], ["N", 0.159, 0.3496, 0.9568], ["O", 0.0592, 0.4916, 0.8519], ["Ti", 0.9531, 0.3358, 0.8718], ["O", 0.4215, 0.9856, 0.7546], ["N", 0.6419, 0.4764, 0.7714], ["O", 0.9641, 0.9249, 0.7039], ["O", 0.1671, 0.9244, 0.8058], ["Nb", 0.4691, 0.6901, 0.8977], ["Ti", 0.6467, 0.1477, 0.9474], ["Ti", 0.4398, 0.3743, 0.7701], ["O", 0.8054, 0.7765, 0.7743], ["Nb", 0.6304, 0.3209, 0.8904], ["O", 0.3706, 0.1468, 0.6513], ["Ti", 0.9783, 0.1906, 0.9367], ["Ti", 0.6235, 0.5912, 0.6796], ["N", 0.2664, 0.9527, 0.9096], ["Ti", 0.3029, 0.8446, 0.936], ["O", 0.6534, 0.6826, 0.8983], ["O", 0.9917, 0.0334, 0.8025], ["O", 0.507, 0.4949, 0.9601], ["O", 0.4773, 0.2724, 0.7381]]}, "definitions": "The barrier for holes is the channel's valence edge less the insulator's, and that for electrons is the insulator's conduction edge less the channel's. By our own rule, the glass's valence edge passes over one filled level for every 20 anions, which in oxides usually puts it 0.2 to 0.7 eV under the highest, and with nitrogen can put it further. Its conduction edge passes over up to as many empty levels that are spread over fewer than ten atoms.", "run_times": ["r²SCAN and HSE06 on the channel's crystal (4 atoms): 11 s on 16 vCPUs (Intel Xeon).", "melt, quench and vibrations of the glass with PET-MAD, 6 runs (106 atoms): 1,038 to 2,767 s each on 4 vCPUs (AMD EPYC, Intel Xeon).", "r²SCAN relaxation of the glass in the DFT code, 6 runs (106 atoms): 136 to 566 s each on 16 vCPUs (AMD EPYC, Intel Xeon).", "levels of the glass in the DFT code, once with HSE06 and twice with dielectric-dependent PBE0, 6 runs (106 atoms): 276 to 607 s each on 16 vCPUs (AMD EPYC, Intel Xeon).", "melt and quench of the insulator on the channel with PET-MAD, 10 runs (287 atoms): 681 to 1,826 s each on 16 vCPUs (AMD EPYC, Intel Xeon).", "r²SCAN relaxation of the stack in the DFT code, 10 runs (377 atoms): 422 to 1,109 s each on 16 vCPUs (AMD EPYC, Intel Xeon)."]}